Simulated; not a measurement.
{"formula": "MgTi4O8", "space_group": "P1", "property": "a calculation that gave no result", "of": {"calculation": "a switching path"}, "method": {"name": "a switching path, for the crystal as relaxed in r²SCAN+U (U = 1.4 eV on Ti)", "program": "The DFT code for the ground state"}, "notes": ["The remaining notes are on the crystal's structure and ground state.", "r²SCAN+U can choose the wrong magnetic order, or give one to a crystal that really has none.", "A U can give moments to a compound with one d electron that really has none, as it does the metal SrVO₃, and VO₂, whose ions really pair.", "With a U, an order of the d orbitals can distort a crystal far more than it really does."], "caution": "Some of these results are doubtful; see the notes after them.", "structure": {"cell": {"a": 6.582, "b": 7.713, "c": 7.759, "alpha": 60.29, "beta": 67.76, "gamma": 72.56}, "sites": [["Mg", "1a", 0, 0, 0], ["Mg", "1a", 0.0014, 0.5041, 0.0028], ["Ti", "1a", 0.0609, 0.3903, 0.6934], ["Ti", "1a", 0.0616, 0.8926, 0.6878], ["Ti", "1a", 0.2577, 0.2881, 0.2953], ["Ti", "1a", 0.2649, 0.7902, 0.2905], ["Ti", "1a", 0.4539, 0.0349, 0.7014], ["Ti", "1a", 0.4573, 0.5322, 0.7046], ["Ti", "1a", 0.839, 0.1258, 0.3359], ["Ti", "1a", 0.8403, 0.6284, 0.3346], ["O", "1a", 0.1029, 0.1394, 0.685], ["O", "1a", 0.1162, 0.6227, 0.689], ["O", "1a", 0.1757, 0.5254, 0.3674], ["O", "1a", 0.1792, 0.0256, 0.3592], ["O", "1a", 0.3259, 0.4077, 0.0231], ["O", "1a", 0.3273, 0.9108, 0.0148], ["O", "1a", 0.3761, 0.8153, 0.7021], ["O", "1a", 0.3773, 0.2959, 0.7036], ["O", "1a", 0.5105, 0.1807, 0.3846], ["O", "1a", 0.5139, 0.6806, 0.3752], ["O", "1a", 0.7572, 0.9847, 0.6502], ["O", "1a", 0.7689, 0.4906, 0.6488], ["O", "1a", 0.9155, 0.3684, 0.308], ["O", "1a", 0.9158, 0.8732, 0.304], ["O", "1a", 0.9298, 0.7692, 0.0027], ["O", "1a", 0.9376, 0.273, 0.9924]], "relaxed_in": "r²SCAN+U (U = 1.4 eV on Ti)", "starting_structure": "a calculated one from the Materials Project"}, "ground_state": {"method": "r²SCAN+U", "program": "dft", "energy_above_hull_meV_per_atom": 107, "magnetic_order": "ferrimagnetic", "kind_of_order_is_decided_in_this_method": false}, "notes_on_the_results": {"notes": ["Those differ slightly, which adds to the error of any difference between the runs, and can by itself fail a check.", "The polarisation would be the change from a reference, a non-polar structure halfway to the reversed crystal, and each one that DFT was given couldn't be relaxed, or changed too far as it relaxed. The search found only far references, which take a large shear, or a shift of over 1.2 Å for some atom or 0.56 Å as a root mean square. A real crystal may well not switch by so long a route.", "The remaining notes are on the crystal's structure and ground state.", "The crystal's relaxation began in space group Cm with 13 atoms in the primitive cell, and didn't keep that symmetry.", "Another structure of this formula, one from the Materials Project in space group P1 too but with its atoms arranged differently, lies 29 meV per atom below the crystal.", "Its opposed Ti moments are equal, as in an antiferromagnet, and it counts as ferrimagnetic only because no symmetry relates their sites.", "Against the structure on which the magnetic orders were first compared, the lowest one's relaxation shifts atoms by up to 0.08 Å."]}, "run_times": {"this_calculation": ["r²SCAN+U relaxation, with its SCF unconverged, 2 runs (26 atoms, 64 k-points, spin-polarised): 2.7 min and 14 min (4 steps) on 16 vCPUs (AMD EPYC).", "r²SCAN+U relaxation, unconverged, 2 runs (26 atoms, 64 k-points, spin-polarised, 40 steps): 82 to 89 min each on 32 vCPUs (AMD EPYC).", "r²SCAN+U relaxation, 2 runs (26 atoms, 72 k-points, spin-polarised): 3.4 min (15 steps) and 5.0 min (18 steps) on 16 vCPUs (AMD EPYC).", "r²SCAN+U single point (26 atoms, 140 k-points, spin-polarised): 84 s on 16 vCPUs (AMD EPYC).", "r²SCAN+U single point (26 atoms, 140 k-points, spin-polarised): 3.2 min on 16 vCPUs (AMD EPYC).", "Together these used 99 vCPU-hours."]}}